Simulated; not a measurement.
{"formula": "CeN", "space_group": "Fm-3m", "property": "relaxed structure and ground state", "method": {"name": "HSEsol", "program": "dft", "in_general": "The crystal is relaxed with density functional theory in a plane-wave PAW code, using HSEsol, a hybrid of PBEsol with a quarter of exact exchange at short range, with spin. DFT starts from a learned potential's guess (PET-MAD or PET-OMat) where that lies near the starting structure, and from the starting structure too where the guess goes far. A few collinear magnetic orders are tried wherever a moment survives, and the relaxation keeps the starting symmetry unless such an order lowers it. All this is at 0 K, for perfectly ordered crystals, without zero-point energy, spin–orbit coupling, a Hubbard U or long-range dispersion forces. Here r²SCAN relaxes each crystal first and searches its magnetic orders. HSEsol then relaxes it again on a coarser k-mesh, and its energy is corrected to the usual mesh by the change that r²SCAN shows between the two. In HSE06, where we tested it, that leaves an error of about 2 meV per atom in an insulator, and up to 20 in a metal. Where both functionals give a crystal no moments and a gap of over 0.15 eV, and r²SCAN shows that the coarser mesh displaces its structure, that is corrected in the same way.", "caveats": ["Elemental Ce has several states of the f electrons in HSEsol, and we haven't checked that the lowest is found. So a formation energy is less sure than usual.", "HSEsol keeps HSE06's screening length, which HSE06's authors chose partly by its agreement with 13 solids' measured band gaps."]}, "notes": ["Ce's 4f electrons are in the valence. Functionals often place such levels poorly, and we haven't tested HSEsol on them.", "HSEsol began from r²SCAN's result, and ran on a coarser k-mesh. Its energy is corrected to the usual mesh by the change that r²SCAN shows between the two, which in a metal leaves it uncertain by 5 to 20 meV per atom.", "Elemental Ce has several states of the f electrons in HSEsol, and we haven't checked that the lowest is found. So a formation energy is less sure than usual."], "caution": "Some of these results are doubtful; see the notes after them.", "structure": {"cell": {"a": 5.13}, "sites": [["Ce", "4a", 0, 0, 0], ["N", "4b", 0.5, 0.5, 0.5]], "relaxed_in": "HSEsol", "starting_structure": "a measured one from the Crystallography Open Database", "before_relaxation": {"space_group": "Fm-3m", "cell": {"a": 5.011}, "sites": [["Ce", "4a", 0, 0, 0], ["N", "4b", 0.5, 0.5, 0.5]]}}, "values": {"volume_Å3_per_atom": 16.87, "density_g_per_cm3": 7.58, "formation_energy_eV_per_atom": -1.607, "band_gap_eV": 0.0, "magnetic_order": "ferromagnetic", "net_spin_moment_μB_per_formula_unit": 0.99, "largest_atomic_spin_moment_μB": 0.88}, "measured": ["Measured at an unlisted temperature: a = 5.011 Å (Wyckoff, Crystal Structures, volume 1, 1963; COD 9008612). The relaxed volume is 7.3% larger."], "notes_on_the_results": {"notes": ["Relaxed CeN: space group Fm-3m, 2 atoms in the primitive cell, 16.87 Å³ per atom, 7.58 g/cm³", "Neighbours: Ce has 6 N at 2.56 Å and 12 Ce at 3.63 Å [CeN₆ octahedron]. N has 6 Ce at 2.56 Å.", "Formation energy: −1.607 eV per atom, from fcc Ce (space group Fm-3m, ferromagnetic in the lowest state that our search found in HSEsol) and N₂ molecules.", "Magnetism: ferromagnetic, with a net moment of 0.99 μB per formula unit (μ₀M = 0.342 T). The pairs that N bridges at over 140° are Ce–N–Ce at 5.13 Å (180°). The moments within atomic spheres, whose radii are about 0.4 of each atom's shortest bond and so grow with it, are Ce 0.88, N −0.04 μB. r²SCAN searched the magnetic orders from seven collinear starts, and its best with opposed spins was then relaxed in HSEsol too. In HSEsol that lies 0.9 meV per Ce above parallel spins, give or take 40 on these k-meshes, which is too little to rank them. In r²SCAN itself, the best order with opposed spins lies 2.7 meV per Ce above parallel spins.", "r²SCAN had relaxed the crystal to 16.39 Å³ per atom.", "Band gap (HSEsol): none, so it is a metal. The run keeps the crystal's symmetry, so it would miss a gap that needs orbitals or charges to order."]}, "run_times": {"this_calculation": ["r²SCAN single point, 14 runs: from 2 s (2 atoms, 12×12×12 k-mesh, light settings) to 64 s (8 atoms, 432 k-points, spin-polarised, light settings) on 4 vCPUs, summing to 4.3 min.", "r²SCAN single point, 3 runs (8 atoms, spin-polarised): from 21 s (800 k-points) to 49 s (2,000 k-points) on 16 vCPUs (AMD EPYC), summing to 98 s.", "r²SCAN relaxation, 3 runs (2 atoms, spin-polarised): from 25 s (19×19×19 k-mesh, 4 steps) to 42 s (14×14×14 k-mesh, 5 steps) on 4 vCPUs, summing to 98 s.", "r²SCAN relaxation (4 atoms, 4,000 k-points, spin-polarised, 5 steps): 89 s on 16 vCPUs (Intel Xeon).", "r²SCAN+U single point, 17 runs: from 1 s (2 atoms, 7×7×7 k-mesh, light settings) to 40 s (8 atoms, 432 k-points, spin-polarised) on 4 vCPUs, summing to 2.3 min.", "r²SCAN+U search for the lowest filling of the orbitals, 2 runs (spin-polarised, light settings): 2 s (2 atoms, 4×4×4 k-mesh) and 4 s (8 atoms, 16 k-points) on 4 vCPUs (AMD EPYC).", "HSEsol single point, 4 runs (spin-polarised): from 91 s (2 atoms, 12×12×12 k-mesh) to 10 min (8 atoms, 432 k-points) on 16 vCPUs (AMD EPYC), summing to 19 min.", "PBEsol+U single point, 4 runs (spin-polarised): from 2 s (2 atoms, 4×4×4 k-mesh) to 19 s (8 atoms, 16 k-points) on 4 vCPUs, summing to 37 s.", "PBEsol+U search for the lowest filling of the orbitals (2 atoms, 4×4×4 k-mesh, spin-polarised, light settings): 8 s on 4 vCPUs (AMD EPYC).", "HSEsol relaxation, 2 runs (spin-polarised): 5.4 min (2 atoms, 12×12×12 k-mesh, 4 steps) and 24 min (8 atoms, 432 k-points, 5 steps) on 16 vCPUs (AMD EPYC).", "Together these used 14 vCPU-hours."]}}